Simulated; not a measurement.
{"formula": "CsSeO3F", "space_group": "P2_1/c", "property": "spin–orbit splittings at the band edges", "method": {"name": "r²SCAN with spin–orbit coupling", "program": "dft", "known_error": "In our tests on 11 semiconductors with no atom heavier than tellurium, r²SCAN's split-off energies were typically 5% under the measured ones (in Carrier and Wei, arXiv:cond-mat/0403409), while its gaps are usually too narrow, and its spin splittings have had only one test against measurement (Sakano et al., arXiv:1205.3005)."}, "notes": ["The bands, and so the gap, were made self-consistent with spin–orbit coupling, with no atom moved.", "The crystal has an inversion, which with time reversal keeps every level twofold, so no band's spins are split.", "The remaining notes are on the crystal's structure and ground state.", "The gap in r²SCAN is typically 20 to 30% too narrow, by our tests."], "structure": {"cell": {"a": 8.311, "b": 8.055, "c": 8.336, "beta": 120.49}, "sites": [["Cs", "4e", 0.2393, 0.0999, 0.4912], ["Se", "4e", 0.2347, 0.5798, 0.5035], ["O", "4e", 0.0784, 0.7047, 0.4936], ["O", "4e", 0.173, 0.0277, 0.818], ["O", "4e", 0.3583, 0.0198, 0.1962], ["F", "4e", 0.4006, 0.7199, 0.506]], "relaxed_in": "r²SCAN", "starting_structure": "a guess, made by putting other elements into another crystal's structure, and relaxing or resizing it with learned potentials"}, "values": {"r²SCAN_gap_without_the_coupling_eV": 4.5, "r²SCAN_gap_with_the_coupling_eV": 4.5, "valence_top_at": "Γ", "conduction_bottom_at": "Γ", "valence_spin_splitting_meV": 0, "valence_spin_splitting_coefficient_α_eV_Å": 0, "conduction_spin_splitting_meV": 0, "conduction_spin_splitting_coefficient_α_eV_Å": 0}, "ground_state": {"method": "r²SCAN", "program": "dft", "energy_above_hull_meV_per_atom": 0, "magnetic_order": "none"}, "notes_on_the_results": {"notes": ["Without the coupling, neither edge is a threefold level that lies clear of the other bands, so no split-off energy is given."]}, "run_times": {"this_property": ["r²SCAN+SOC single point with band energies (24 atoms, 3×3×3 k-mesh, with a search for the band edges over many further k-points): 26 s on 16 vCPUs (Intel Xeon)."]}}